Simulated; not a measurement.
{"formula": "NbRh4Al5", "space_group": "P4/mmm", "property": "orbital make-up of the electronic states", "method": {"name": "r²SCAN, with Löwdin's projections of the states", "program": "our DFT code", "known_error": "In our tests on 61 crystals, our DFT code and VASP agreed within 0.05 eV on a centre and 1 point on a share nine times in ten, but another choice of orbitals often changes a share by 10 to 60% of itself, and typically moves a centre by 0.1 eV, or by 0.3 for an early metal's d and 0.7 for a metal's p."}, "notes": ["Our DFT code projects the states on free atoms' orbitals, made orthogonal by Löwdin's method, and our own script averages over energy, so counts and shares are approximate.", "A shell's centre is the mean energy of the middle 80% of its filled states, over all its element's atoms, and its marks are the means around their 10% and 90% points. Its count includes its share of the bonds, so a formally empty shell has one too.", "Energies are from the Fermi level, and states are counted down to −12 eV, or −17 for Nb 4d and Al 3p. A shell may have gaps between its marks, so its centre is a mean and needn't be a level. Weight in a distant band can pull a mark far out, and the centre too.", "Densities of states are of both spins, and are converged to about 5%, except beside narrow peaks and in dips. Those at the Fermi level are averaged over about 0.1 eV, so beside a steep edge they take in its tail.", "The rest of the states lies in shells that aren't named, such as most elements' outer s, or in no orbital, as between the atoms. Most metals' empty p shells aren't projected on, so their neighbours' counts and shares take in part of that weight."], "values": {"filled_shells": {"Nb 4d": {"electrons_per_atom": 4.4, "centre_eV": -2.27, "lower_mark_eV": -5.1, "upper_mark_eV": -0.7}, "Rh 4d": {"electrons_per_atom": 8.5, "centre_eV": -3.53, "lower_mark_eV": -5.9, "upper_mark_eV": -1.8}, "Al 3p": {"electrons_per_atom": 2.0, "centre_eV": -4.5, "lower_mark_eV": -8.0, "upper_mark_eV": -1.5}}, "states_at_the_fermi_level_per_eV_per_atom": 0.28, "mean_states_per_eV_per_atom_in_ranges_from_the_fermi_level": {"−1.5 to 0 eV": 0.29, "−0.3 to 0 eV": 0.27, "0 to 0.3 eV": 0.34, "0 to 1.5 eV": 0.46}, "shares_at_the_fermi_level_percent": {"Rh 4d": 43, "Nb 4d": 26, "Al 3p": 24, "the rest": 8}, "states_at_the_fermi_level_per_eV_per_atom_of_its_element": {"Nb 4d": 0.73, "Rh 4d": 0.3, "Al 3p": 0.13}}, "structure": {"cell": {"a": 2.962, "c": 15.836}, "sites": [["Nb", "1a", 0, 0, 0], ["Rh", "2g", 0, 0, 0.2161], ["Rh", "2g", 0, 0, 0.4056], ["Al", "1d", 0.5, 0.5, 0.5], ["Al", "2h", 0.5, 0.5, 0.1226], ["Al", "2h", 0.5, 0.5, 0.3103]], "relaxed_in": "r²SCAN", "starting_structure": "a calculated one from the Alexandria database"}, "ground_state": {"method": "r²SCAN", "program": "our DFT code", "energy_above_hull_meV_per_atom": 16, "magnetic_order": "none"}, "notes_on_the_results": {"notes": ["Within 1.5 eV of the Fermi level the density of states, per eV and atom and averaged over about 0.1 eV, is highest (0.63) at +0.50 eV. Within 1.5 eV of the Fermi level it is lowest (0.18) at −0.40 eV."]}, "run_times": {"this_property": ["Our DFT code, r²SCAN single point with density of states (10 atoms, 432 k-points, 2,420-point k-mesh for the density of states): 13 s on 16 vCPUs (AMD EPYC)."]}}